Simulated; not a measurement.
{"formula": "SrPd2In4", "space_group": "Pnma", "property": "electric field gradients and quadrupole couplings", "method": {"name": "r²SCAN", "program": "our DFT code", "known_error": "In our tests on 74 crystals, 83 quadrupole couplings of various elements lay typically 10% from the measured ones, and within 25% four times in five, though small ones can be far off."}, "notes": ["The gradients are for atoms at rest. Vzz is the tensor's principal value of largest size. A coupling is the size of eQVzz/h, for the isotope's tabulated quadrupole moment Q (Stone, IAEA, INDC(NDS)-0833, 2021). A site's number counts its element's sites in the structure's order.", "Spin–orbit coupling is left out, which can move the gradients at and beside In. In our tests it moved some heavy elements' by next to nothing, and Bi's in Bi₂Se₃ by over half."], "caution": "Some of these results are doubtful; see the notes after them.", "structure": {"cell": {"a": 18.586, "b": 4.647, "c": 7.296}, "sites": [["Sr", "4c", 0.1399, 0.25, 0.0266], ["Pd", "4c", 0.2172, 0.25, 0.5385], ["Pd", "4c", 0.4625, 0.25, 0.7522], ["In", "4c", 0.0706, 0.25, 0.4911], ["In", "4c", 0.3067, 0.25, 0.2363], ["In", "4c", 0.3144, 0.25, 0.8317], ["In", "4c", 0.4655, 0.25, 0.3447]], "relaxed_in": "r²SCAN", "starting_structure": "a calculated one from the Alexandria database"}, "values": {"sites": {"Sr": {"Vzz_1e21_V_per_m2": 3.63, "asymmetry": 0.75, "isotope": "87Sr", "quadrupole_coupling_size_MHz": 26.8, "highest_NQR_line_MHz": 4.25}, "Pd1": {"Vzz_1e21_V_per_m2": null}, "Pd2": {"Vzz_1e21_V_per_m2": -3.22, "asymmetry": 0.94, "isotope": "105Pd", "quadrupole_coupling_size_MHz": 51.5, "highest_NQR_line_MHz": 13.7}, "In1": {"Vzz_1e21_V_per_m2": 7.78, "asymmetry": 0.87, "Vzz_axis": "along b", "isotope": "115In", "quadrupole_coupling_size_MHz": 145, "highest_NQR_line_MHz": 22.6}, "In2": {"Vzz_1e21_V_per_m2": 5.75, "asymmetry": 0.99, "isotope": "115In", "quadrupole_coupling_size_MHz": 107, "highest_NQR_line_MHz": 16.4}, "In3": {"Vzz_1e21_V_per_m2": -5.05, "asymmetry": 0.04, "Vzz_axis": "at 73° to its shortest bond (to Pd)", "isotope": "115In", "quadrupole_coupling_size_MHz": 94.2, "highest_NQR_line_MHz": 15.7}, "In4": {"Vzz_1e21_V_per_m2": 10.1, "asymmetry": 0.32, "Vzz_axis": "at 83° to its shortest bond (to Pd)", "isotope": "115In", "quadrupole_coupling_size_MHz": 189, "highest_NQR_line_MHz": 31.3}}}, "ground_state": {"method": "r²SCAN", "program": "our DFT code", "energy_above_hull_meV_per_atom": 28, "magnetic_order": "none"}, "notes_on_the_results": {"notes": ["In 10²¹ V/m², Vzz comes out as +1.41 (asymmetry 0.99) at Pd1. That isn't given as a value, since it changes much with the k-points.", "At In2, a coarser mesh of k-points changes the gradient by 6%.", "By Löwdin's projections, In1's p orbital along the axis of Vzz holds 0.55 electrons, and the two across it 0.66 each on average; In2's p orbital along the axis of Vzz holds 0.63 electrons, and the two across it 0.71 each on average; In4's p orbital along the axis of Vzz holds 0.57 electrons, and the two across it 0.70 each on average. These counts move charge from anions to cations, so they compare only between sites with like neighbours, and to about 0.03 electron. In our tests an imbalance of under 0.2 electron followed the gradient poorly.", "The gradient at Pd2 is what is left of large parts that cancel. In our repeats of gradients over 0.3 × 10²¹ V/m² that passed our other checks, our DFT code's and VASP's sizes differed by over a quarter at 3 of 36 sites of Pd and 12 of 55 of Pt.", "At Sr and Pd2, a coarser mesh of k-points may change the gradient by up to a quarter, or by 0.04 × 10²¹ V/m² where it is small.", "Where the asymmetry is near 1, Vzz's sign and axis say little."]}, "run_times": {"this_property": ["Our DFT code, r²SCAN single point with electric field gradients, 2 runs (28 atoms): 33 s (100 k-points) and 64 s (160 k-points) on 16 vCPUs (Intel Xeon).", "Our DFT code, r²SCAN single point (28 atoms, 140 k-points): 91 s on 16 vCPUs (Intel Xeon).", "Together these used 50 vCPU-minutes."]}}